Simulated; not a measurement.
{"material": "amorphous SiO₂/largely crystalline HfO₂ with an oxide layer of 75% Ge and 25% Th", "family": "dipole layers between amorphous silica and largely crystalline hafnia", "design": {"dopant": "Ge", "codopant": "Th", "share": 25}, "added_cations_1e14_per_cm2": {"Ge": 5.44, "Th": 1.81}, "method": "Learned potentials made this structure. NEP89 quenched the two films, and PET-MAD relaxed them, and then, with every mass set to 25 u, melted the middle of the stack at 5000 K, held it at 3200 K for 4.5 ps, cooled it to 1400 K in 9 ps and then to 100 K, and relaxed it. r²SCAN at 500 eV (PAW, Γ point, dipole correction) then relaxed it for up to 12 steps, towards 0.12 eV/Å. Atoms tagged 0 stayed where the potentials put them, and those tagged 2 moved as one body. The undoped stacks' and crystalline oxides' values were calculated beforehand in the DFT code, with the same PAW files. A threshold shift is the vacuum step of a blank, which is the same stack with a layer of HfO₂, less this stack's.", "check_against_measurements": "This method missed its check: for six elements, differences between mean shifts were 0.32 V off, where 0.25 was allowed and predicting no change gives 0.44. That supports a large change's direction, and not its size. The other quantities are unchecked. No measured shift was compared for Ge. No measured shift was compared for Th.", "limits": "There is no silicon channel, gate metal or fixed charge, and the layer was put at the interface by hand. The potentials have no explicit long-range electrostatics. PET-MAD's energies favour large dipoles more than r²SCAN's do, so it probably exaggerates differences between layers. The slab's free faces can set its gap. The melt's height is fixed by an assumed volume for each oxide, which the added thickness mostly repeats.", "note": "This is one small glass. Its step scatters from glass to glass by 0.6 to 1.2 V, depending on the layer, so only the mean of many is a prediction. A state's shares are as the DFT code divides it among the atoms, and another division would give other shares.", "zero_of_the_shifts": "The blank only adds HfO₂ to HfO₂, which should shift nothing, yet its vacuum step lies 0.26 ± 0.05 V from that of the stack with no layer, for an unknown cause. So the zero of these shifts is unsure by about that much, and those from the blank were mostly more negative than the measured ones. This layer's mean shift is negative from the blank and positive from the stack with no layer, so the calculation doesn't show which way it moves a threshold.", "threshold_shift_of_all_cells_V": {"mean": -0.106, "standard_error": 0.07, "cells": 124, "mean_from_the_stack_with_no_layer": 0.166}, "r2SCAN": {"vacuum_step_hafnia_less_silica_eV": -0.417, "slab_gap_eV": 3.582, "highest_filled_state_shares": {"O": 0.95, "Si": 0.0, "Hf": 0.04, "Ge": 0.0, "Th": 0.0}, "lowest_empty_state_shares": {"O": 0.57, "Si": 0.12, "Hf": 0.05, "Ge": 0.26, "Th": 0.0}, "threshold_shift_V": -1.142, "largest_force_left_eV_per_angstrom": 0.293, "dopants": {"Ge": {"effective_coordination_number": 4.23, "oxygen_bond_angstrom": 1.78, "share_of_its_oxygens_on_Si": 0.42, "share_of_its_oxygens_on_Hf": 0.58}, "Th": {"effective_coordination_number": 7.29, "oxygen_bond_angstrom": 2.39, "share_of_its_oxygens_on_Si": 0.21, "share_of_its_oxygens_on_Hf": 0.79}}, "Si_O_Si_bridges": 40, "oxygens_on_one_Si": 16, "O_O_bonds": 0}, "structure_from_the_learned_potentials": {"cell_angstrom": [10.5, 10.5, 29.0], "elements": "O O Si O O O O Si Si O O Si O O O Si O O Si Si Si O O Si O O O Si O O Si Si O O O O O Si Si O O O Si Si O O Si O O Si O O O O O O O O O Si O Si Si O O O O Si Si O O Si O Hf O Hf O Hf Hf O O Hf Hf O O O O Hf O O O O O O O Hf O Hf O Hf O Hf O O Hf O O Hf O O O Hf O Hf O O O O O Hf O O O Hf O O O O Hf Hf O Hf Hf Hf O O O Hf O O O O O Hf O O O Ge Ge O O Ge O Th O O O O O Ge Ge O O O Ge Th O O", "tags": "011101000101001110010010000011001100010010101110111010100001101011110111112211121121222211222112111112122111222222221111121112121221121222211222111111111111111111111111", "positions_angstrom": [[2.293, 9.936, 7.026], [7.869, 0.55, 9.75], [3.594, 6.848, 11.024], [2.843, 5.477, 10.591], [10.026, 10.475, 7.232], [7.554, 5.848, 16.035], [7.614, 9.796, 5.923], [3.198, 8.731, 6.432], [0.568, 2.601, 8.499], [3.352, 1.087, 12.362], [9.346, 1.275, 5.135], [7.65, 6.313, 12.01], [1.461, 1.271, 8.507], [9.196, 4.045, 5.266], [5.68, 2.52, 12.352], [6.126, 5.955, 9.625], [8.819, 7.171, 17.853], [6.15, 9.936, 8.078], [1.002, 10.329, 7.926], [6.513, 3.692, 11.423], [3.392, 6.002, 7.308], [3.493, 7.612, 7.585], [9.119, 3.088, 14.03], [0.441, 7.893, 5.632], [5.853, 1.203, 6.117], [0.282, 7.858, 7.273], [1.754, 5.787, 7.375], [6.083, 5.442, 6.574], [6.889, 4.897, 12.46], [5.324, 0.296, 10.442], [0.398, 6.431, 8.084], [9.341, 2.633, 6.055], [4.99, 6.946, 10.214], [3.1, 2.875, 10.457], [2.081, 8.043, 5.36], [0.166, 2.857, 6.957], [4.703, 9.292, 5.95], [2.864, 4.233, 9.563], [6.062, 10.117, 6.462], [10.09, 9.16, 5.05], [4.12, 2.113, 15.35], [6.029, 2.026, 8.577], [2.995, 6.598, 14.008], [9.2, 10.286, 5.826], [0.828, 9.459, 9.307], [1.362, 3.908, 9.02], [1.069, 8.216, 10.285], [9.614, 5.577, 7.488], [0.326, 8.358, 11.714], [2.575, 2.504, 11.982], [9.833, 2.334, 9.493], [6.267, 6.156, 8.017], [3.822, 6.926, 12.624], [4.55, 5.86, 6.107], [2.658, 8.074, 10.552], [10.116, 6.56, 5.12], [7.469, 5.895, 5.8], [5.995, 3.833, 6.578], [8.076, 2.392, 7.035], [6.345, 0.559, 9.22], [6.799, 7.58, 12.517], [9.087, 5.544, 5.911], [8.729, 1.72, 10.464], [3.85, 4.76, 8.278], [0.482, 6.816, 9.628], [8.809, 9.713, 16.14], [7.541, 6.305, 10.373], [9.263, 9.623, 14.584], [6.465, 2.39, 7.06], [7.786, 2.984, 10.813], [5.732, 4.437, 10.198], [6.513, 8.725, 13.641], [3.257, 7.124, 19.222], [6.688, 3.244, 18.524], [4.781, 0.646, 21.94], [8.273, 1.908, 23.519], [0.736, 5.437, 18.183], [10.019, 8.764, 18.619], [10.423, 3.504, 18.728], [6.519, 3.059, 23.948], [10.103, 0.532, 14.4], [5.661, 5.793, 15.975], [10.02, 4.494, 22.417], [6.527, 4.587, 20.216], [4.781, 5.896, 21.934], [10.026, 0.618, 23.893], [1.27, 0.652, 21.936], [4.775, 7.156, 23.516], [8.385, 4.484, 18.272], [4.958, 1.831, 18.167], [10.029, 8.309, 23.946], [8.277, 8.624, 22.133], [4.778, 8.623, 22.128], [6.69, 9.906, 20.389], [10.144, 8.289, 14.358], [4.774, 1.908, 23.519], [5.858, 10.458, 16.182], [4.87, 5.907, 19.482], [6.716, 1.792, 19.95], [4.649, 3.449, 14.123], [7.907, 9.568, 13.72], [1.271, 1.909, 23.518], [4.913, 7.126, 17.274], [1.27, 3.376, 22.126], [1.273, 7.159, 23.513], [3.115, 10.442, 20.271], [9.863, 10.124, 20.335], [8.454, 3.989, 15.727], [6.53, 0.618, 23.891], [4.773, 3.37, 22.124], [3.023, 5.866, 23.878], [10.026, 9.746, 22.42], [8.269, 5.902, 21.936], [3.022, 4.489, 22.414], [8.271, 3.375, 22.128], [1.265, 5.899, 21.933], [3.036, 0.156, 16.914], [1.404, 8.728, 19.282], [6.588, 7.052, 19.409], [9.193, 1.044, 17.124], [0.324, 0.109, 17.905], [3.024, 8.306, 23.944], [2.996, 4.938, 20.29], [5.016, 0.464, 19.768], [10.063, 2.846, 16.798], [6.524, 5.866, 23.892], [0.611, 7.863, 16.997], [6.524, 8.308, 23.95], [1.278, 0.473, 19.751], [6.529, 9.742, 22.422], [8.281, 0.651, 21.937], [1.505, 6.392, 19.915], [8.301, 5.995, 19.731], [6.522, 4.493, 22.418], [3.98, 5.368, 14.683], [10.021, 3.06, 23.946], [3.024, 0.617, 23.886], [8.275, 7.156, 23.52], [3.022, 3.058, 23.944], [1.398, 2.353, 19.29], [9.978, 4.617, 20.349], [1.276, 8.626, 22.122], [10.02, 5.868, 23.888], [3.027, 9.742, 22.419], [4.924, 9.487, 18.474], [6.096, 7.929, 14.992], [8.216, 10.147, 18.448], [5.009, 0.706, 12.076], [8.139, 0.594, 20.063], [1.456, 6.28, 13.464], [7.555, 2.375, 16.864], [10.219, 6.363, 16.958], [5.448, 9.884, 13.099], [6.667, 8.677, 17.298], [9.116, 1.894, 19.135], [6.305, 3.968, 15.069], [9.168, 6.268, 12.566], [5.361, 4.685, 17.833], [9.204, 1.102, 11.869], [0.057, 7.235, 13.04], [4.532, 0.987, 16.631], [1.011, 2.262, 12.337], [2.958, 7.69, 15.161], [9.983, 7.228, 20.032], [10.028, 1.86, 13.211], [2.93, 8.514, 17.314], [10.041, 5.319, 15.645], [3.108, 3.691, 12.9]]}, "structure_after_r2SCAN": {"cell_angstrom": [10.5, 10.5, 29.0], "elements": "O O Si O O O O Si Si O O Si O O O Si O O Si Si Si O O Si O O O Si O O Si Si O O O O O Si Si O O O Si Si O O Si O O Si O O O O O O O O O Si O Si Si O O O O Si Si O O Si O Hf O Hf O Hf Hf O O Hf Hf O O O O Hf O O O O O O O Hf O Hf O Hf O Hf O O Hf O O Hf O O O Hf O Hf O O O O O Hf O O O Hf O O O O Hf Hf O Hf Hf Hf O O O Hf O O O O O Hf O O O Ge Ge O O Ge O Th O O O O O Ge Ge O O O Ge Th O O", "tags": "011101000101001110010010000011001100010010101110111010100001101011110111112211121121222211222112111112122111222222221111121112121221121222211222111111111111111111111111", "positions_angstrom": [[2.293, 9.936, 7.026], [7.803, 0.633, 9.9], [3.61, 6.959, 10.958], [2.863, 5.577, 10.539], [10.026, 10.475, 7.232], [7.721, 6.551, 16.125], [7.614, 9.796, 5.923], [3.198, 8.731, 6.432], [0.568, 2.601, 8.499], [3.424, 1.266, 12.424], [9.346, 1.275, 5.135], [7.664, 6.516, 12.059], [1.461, 1.271, 8.507], [9.196, 4.045, 5.266], [5.827, 2.67, 12.188], [6.166, 6.104, 9.622], [9.303, 7.789, 17.752], [6.15, 9.936, 8.078], [1.002, 10.329, 7.926], [6.608, 3.838, 11.282], [3.392, 6.002, 7.308], [3.493, 7.612, 7.585], [9.242, 3.614, 13.906], [0.441, 7.893, 5.632], [5.853, 1.203, 6.117], [0.282, 7.858, 7.273], [1.754, 5.787, 7.375], [6.083, 5.442, 6.574], [6.845, 5.051, 12.382], [5.256, 0.339, 10.442], [0.398, 6.431, 8.084], [9.341, 2.633, 6.055], [4.994, 7.081, 10.126], [3.18, 2.991, 10.502], [2.081, 8.043, 5.36], [0.166, 2.857, 6.957], [4.703, 9.292, 5.95], [2.866, 4.286, 9.569], [6.062, 10.117, 6.462], [10.09, 9.16, 5.05], [4.921, 2.513, 15.055], [6.029, 2.026, 8.577], [3.164, 6.856, 13.96], [9.2, 10.286, 5.826], [0.776, 9.462, 9.287], [1.365, 3.9, 9.047], [1.031, 8.229, 10.273], [9.614, 5.577, 7.488], [0.264, 8.357, 11.671], [2.717, 2.719, 12.073], [9.827, 2.284, 9.44], [6.267, 6.156, 8.017], [3.944, 7.073, 12.528], [4.55, 5.86, 6.107], [2.628, 8.149, 10.507], [10.116, 6.56, 5.12], [7.469, 5.895, 5.8], [5.995, 3.833, 6.578], [8.076, 2.392, 7.035], [6.315, 0.567, 9.248], [6.843, 7.784, 12.607], [9.087, 5.544, 5.911], [8.735, 1.828, 10.489], [3.85, 4.76, 8.278], [0.476, 6.81, 9.621], [9.285, 9.975, 16.172], [7.55, 6.509, 10.414], [9.508, 9.946, 14.577], [6.465, 2.39, 7.06], [7.925, 3.215, 10.692], [5.791, 4.57, 10.104], [6.666, 9.015, 13.681], [3.463, 7.712, 19.139], [7.147, 3.835, 18.475], [5.327, 1.31, 21.761], [8.819, 2.571, 23.34], [1.138, 5.933, 17.816], [10.528, 9.536, 18.33], [10.758, 4.053, 18.392], [7.065, 3.722, 23.768], [10.054, 1.035, 14.485], [5.841, 6.313, 15.97], [10.565, 5.157, 22.237], [7.098, 5.253, 20.067], [5.326, 6.559, 21.755], [10.572, 1.281, 23.714], [1.815, 1.315, 21.756], [5.321, 7.819, 23.337], [8.827, 5.15, 18.072], [5.478, 2.36, 17.978], [10.574, 8.972, 23.766], [8.822, 9.287, 21.953], [5.324, 9.286, 21.948], [7.209, 10.508, 20.208], [10.523, 8.751, 14.224], [5.32, 2.571, 23.34], [6.678, 11.015, 16.111], [5.243, 6.548, 19.342], [7.11, 2.415, 19.904], [5.104, 3.975, 13.906], [8.129, 9.724, 13.783], [1.816, 2.572, 23.338], [5.245, 7.597, 17.412], [1.816, 4.039, 21.947], [1.818, 7.822, 23.333], [3.61, 11.183, 20.124], [10.374, 10.829, 20.124], [8.689, 4.688, 15.633], [7.075, 1.281, 23.711], [5.318, 4.033, 21.945], [3.568, 6.53, 23.699], [10.572, 10.409, 22.24], [8.814, 6.565, 21.756], [3.567, 5.152, 22.234], [8.816, 4.038, 21.949], [1.81, 6.562, 21.753], [3.705, 0.653, 16.492], [1.947, 9.84, 18.773], [7.101, 7.672, 19.289], [9.424, 1.617, 16.771], [0.574, 1.007, 17.641], [3.569, 8.969, 23.765], [3.584, 5.44, 20.109], [5.496, 1.048, 19.592], [10.325, 3.479, 16.485], [7.069, 6.53, 23.713], [1.083, 8.46, 16.836], [7.069, 8.971, 23.77], [1.762, 1.211, 19.575], [7.074, 10.405, 22.242], [8.827, 1.314, 21.758], [1.875, 6.665, 19.707], [8.814, 6.631, 19.558], [7.067, 5.156, 22.239], [4.181, 5.688, 14.656], [10.566, 3.723, 23.766], [3.569, 1.28, 23.707], [8.82, 7.819, 23.341], [3.568, 3.721, 23.765], [1.807, 3.079, 19.036], [10.58, 5.275, 20.106], [1.821, 9.289, 21.943], [10.565, 6.531, 23.709], [3.572, 10.405, 22.24], [5.38, 10.046, 18.309], [6.135, 8.36, 15.053], [8.643, 10.802, 18.277], [5.068, 0.917, 12.063], [8.594, 1.248, 19.886], [1.618, 6.513, 13.437], [7.863, 3.069, 16.703], [10.635, 7.0, 16.768], [5.678, 10.205, 13.118], [7.161, 9.081, 17.306], [9.354, 2.645, 18.937], [6.659, 4.666, 14.96], [9.149, 6.461, 12.717], [5.721, 5.196, 17.81], [9.266, 1.394, 11.943], [0.127, 7.385, 13.141], [5.247, 1.466, 16.422], [1.131, 2.578, 12.393], [3.219, 8.0, 15.051], [10.687, 7.91, 19.737], [10.096, 2.309, 13.198], [3.388, 9.085, 17.142], [10.202, 6.132, 15.361], [3.364, 3.902, 12.911]]}, "run_times": ["melt and quench of 2 cells with the learned potential PET-MAD, 64 runs (168 atoms): 2,076 to 5,942 s each on 4 vCPUs (AMD EPYC, Intel Xeon).", "r²SCAN relaxation, 127 runs (168 atoms): 163 to 1,431 s each on 16 vCPUs (AMD EPYC, Intel Xeon).", "HSE06 single point, 4 runs (168 atoms): 518 to 877 s each on 16 vCPUs (AMD EPYC, Intel Xeon)."]}